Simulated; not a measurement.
{"formula": "SrCuScSe2S", "space_group": "Cmcm", "property": "Seebeck coefficient against doping and temperature", "of": {"carriers": "holes"}, "method": {"name": "Boltzmann equation at a constant relaxation time, on r²SCAN's bands with spin–orbit coupling", "program": "The DFT code and BoltzTraP2 26.3.1", "known_error": "In our tests on 18 doped crystals with gaps under 1 eV in r²SCAN, it missed 76 measured coefficients by 24 μV/K in the median, and nine in ten by under 100. Our checks add no k-points between the lines that a note describes, so a value can occasionally be off by several times what they show, above all where many bands cross near an edge, as in a supercell."}, "notes": ["Each mass is that of one parabolic band with as many holes and the same conductivity or Seebeck coefficient. Those are of the holes alone, and count the undoped crystal's own among them.", "The values without an axis are for grains of all orientations side by side.", "While one sign of carrier conducts, the coefficient depends on how the relaxation time changes with energy, and not on its length. The second set of values has scattering in proportion to the density of states, which in doped crystals missed measurements by more, nearly always falling short, and sometimes had the wrong sign.", "Doping only moves the Fermi level in the static crystal's bands, which is crude at 10²¹ per cm³. Phonon drag and polarons are left out, and whether the crystal can be so doped or so heated isn't calculated.", "The remaining notes are on the crystal's structure and ground state.", "r²SCAN puts Cu's and Ag's filled d levels too high, so such a compound's gap is typically 0.6 to 1.1 eV too narrow, and can close."], "caution": "Some of these results are doubtful; see the notes after them.", "structure": {"cell": {"a": 3.935, "b": 13.292, "c": 9.914}, "sites": [["Sr", "4c", 0, 0.2606, 0.25], ["Cu", "4c", 0, 0.5253, 0.25], ["Sc", "4a", 0, 0, 0], ["Se", "8f", 0, 0.3635, 0.5564], ["S", "4c", 0, 0.9319, 0.25]], "relaxed_in": "r²SCAN", "starting_structure": "a calculated one from the Open Quantum Materials Database"}, "values": {"net_doping_per_cm3": [1e+18, 1e+19, 1e+20, 1e+21], "seebeck_coefficient_microvolt_per_K": {"300 K": [444, 252, 103, 51], "600 K": [567, 371, 198, 95], "900 K": [546, 455, 271, 131]}, "seebeck_coefficient_with_scattering_by_density_of_states_microvolt_per_K": {"300 K": [381, 190, 41, 4], "600 K": [478, 282, 104, 18], "900 K": [426, 347, 162, 38]}, "seebeck_coefficient_by_axis_microvolt_per_K": {"a": {"300 K": [437, 245, 93, 49], "600 K": [553, 357, 184, 93], "900 K": [524, 442, 258, 127]}, "b": {"300 K": [451, 260, 112, 60], "600 K": [581, 386, 212, 106], "900 K": [554, 471, 286, 139]}, "c": {"300 K": [459, 269, 125, 45], "600 K": [594, 399, 221, 91], "900 K": [594, 475, 286, 130]}}, "conductivity_over_relaxation_time_1e18_per_ohm_m_s": {"300 K": [0.044, 0.43, 3.5, 22], "600 K": [0.034, 0.33, 3.0, 21], "900 K": [0.031, 0.27, 2.5, 20]}, "conductivity_over_relaxation_time_by_axis_1e18_per_ohm_m_s": {"a": {"300 K": [0.087, 0.84, 6.3, 33], "600 K": [0.061, 0.6, 5.2, 32], "900 K": [0.052, 0.45, 4.2, 30]}, "b": {"300 K": [0.023, 0.22, 2.0, 14], "600 K": [0.019, 0.19, 1.8, 14], "900 K": [0.019, 0.16, 1.6, 13]}, "c": {"300 K": [0.023, 0.23, 2.1, 18], "600 K": [0.021, 0.21, 2.1, 17], "900 K": [0.021, 0.19, 1.9, 15]}}, "undoped_seebeck_coefficient_microvolt_per_K": {"600 K": -55, "900 K": -78}, "undoped_seebeck_coefficient_with_scattering_by_density_of_states_microvolt_per_K": {"600 K": -114, "900 K": -168}, "undoped_seebeck_coefficient_by_axis_microvolt_per_K": {"a": {"600 K": -46, "900 K": -123}, "b": {"600 K": -168, "900 K": -89}, "c": {"600 K": 42, "900 K": 68}}, "undoped_conductivity_over_relaxation_time_1e18_per_ohm_m_s": {"600 K": 0.00038, "900 K": 0.016}, "undoped_conductivity_over_relaxation_time_by_axis_1e18_per_ohm_m_s": {"a": {"600 K": 0.00068, "900 K": 0.028}, "b": {"600 K": 0.00025, "900 K": 0.01}, "c": {"600 K": 0.00022, "900 K": 0.0092}}, "undoped_carriers_of_each_sign_per_cm3": {"600 K": 5300000000000000.0, "900 K": 2.5e+17}, "fermi_level_below_the_valence_band_top_eV": {"300 K": [-0.07, 0.0, 0.09, 0.29], "600 K": [-0.21, -0.09, 0.05, 0.27], "900 K": [-0.37, -0.2, -0.01, 0.24]}, "conductivity_mass_in_electron_masses": {"300 K": [0.64, 0.66, 0.81, 1.3], "600 K": [0.83, 0.84, 0.94, 1.3], "900 K": [1.0, 1.0, 1.1, 1.4]}, "seebeck_mass_in_electron_masses": {"300 K": [0.68, 0.69, 0.8, 1.7], "600 K": [0.88, 0.9, 1.0, 1.7], "900 K": [1.2, 1.2, 1.2, 1.7]}, "highest_power_factor_over_relaxation_time_1e10_W_per_m_K2_s": {"300 K": 5.6, "600 K": 19, "900 K": 33}, "doping_at_that_power_factor_per_cm3": {"300 K": 1e+21, "600 K": 1e+21, "900 K": 1e+21}, "seebeck_coefficient_at_that_power_factor_microvolt_per_K": {"300 K": 51, "600 K": 95, "900 K": 131}, "with_a_coefficient_of_at_least_100_microvolt_per_K": {"highest_power_factor_over_relaxation_time_1e10_W_per_m_K2_s": {"300 K": 3.7, "600 K": 19}, "doping_at_that_power_factor_per_cm3": {"300 K": 1e+20, "600 K": 9e+20}, "seebeck_coefficient_at_that_power_factor_microvolt_per_K": {"300 K": 101, "600 K": 100}}, "gap_of_these_bands_eV": 0.95}, "ground_state": {"method": "r²SCAN", "program": "dft", "energy_above_hull_meV_per_atom": 0, "magnetic_order": "none"}, "notes_on_the_results": {"notes": ["The undoped crystal's own electrons and holes change the coefficient by 10 μV/K or more up to 10¹⁸ per cm³ at 900 K, and the second set's often at heavier doping and lower temperature too. Those values hang on the gap, and on giving electrons and holes the same relaxation time. r²SCAN usually makes a gap too narrow. HSE06 gives these bands a gap of 1.57 eV.", "The bands have a gap of 0.95 eV, against a gap of 0.97 eV without spin–orbit coupling.", "Within 0.3 eV of their top, the valence bands have maxima at Γ (one valley), at Γ (one valley, 0.14 eV lower) and at Γ (one valley, 0.26 eV lower).", "The sums count the calculated bands' states within 1.2 eV of the band edges, with BoltzTraP2's limit on the Fermi function's argument (fd._FD_XMAX) set to 60. For the second set, our script finds the mean squared velocity at each energy in bins of 0.005 meV, on up to eight randomly shifted k-meshes.", "BoltzTraP2 interpolated the bands from 649 k-points that symmetry leaves distinct, and misses further points near the edges by about 1 meV. The crystal's lattice planes lie up to 9.9 Å apart, so each k-point near a band edge was put on a line of 16 across the zone, at right angles to those planes. As a check, the sums were repeated with lines of half as many, and with a Fourier series that is smoother from one line to the next, each time with other random shifts. That changes the given tables of Seebeck coefficients and conductivities by 2% or less, with a coefficient's size taken as at least 86 μV/K and at most 500.", "The undoped values hang on the gap, and the coefficient above all on the assumption that electrons and holes have the same relaxation time. At 600 K they hold only for a perfect crystal, since a real one's defects can outnumber so few carriers. At 300 K so few carriers cross the gap that they aren't given.", "The highest power factor is sought among the dopings of 10¹⁷ to 10²¹ per cm³ that give the coefficient the carriers' own sign, and leave the Fermi level within 0.5 eV of the gap. At 300, 600 and 900 K it is still rising at one of those limits. At 300 and 600 K its coefficient is under 100 μV/K in size, so the carriers' own conduction of heat would leave a poor thermoelectric."]}, "run_times": {"this_property": ["r²SCAN+SOC single point with band energies, 3 runs (12 atoms, 96 k-points): from 45 s (bands at 53 k-points) to 57 s (bands at 86 k-points) on 16 vCPUs (Intel Xeon), summing to 2.5 min.", "r²SCAN+SOC single point with band energies, 3 runs (12 atoms, 96 k-points, bands at 170 k-points): 1.7 to 1.8 min each on 16 vCPUs (Intel Xeon), summing to 5.3 min.", "BoltzTraP2, band interpolation and Boltzmann transport, 3 runs (12 atoms, 12 bands): from 25 s (649 irreducible k-points) to 28 s (345 irreducible k-points) on 4 vCPUs (AMD EPYC), summing to 80 s.", "BoltzTraP2, band interpolation and search for valleys (12 atoms, 12 bands, 145 irreducible k-points): 1 s on 4 vCPUs (AMD EPYC).", "Together these used 2.2 vCPU-hours."]}}